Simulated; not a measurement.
{"material": "amorphous B₀.₇Si₀.₃O₁N₀.₄₃ on Si", "family": "amorphous insulators on silicon, germanium and other cubic channels", "design": {"channel": "Si", "host": "B", "guest": "Si", "share": 0.3, "nitrogen": 0.3}, "what": "one periodic stack of amorphous B₀.₇Si₀.₃O₁N₀.₄₃ and Si(001), with two interfaces", "formula": "B42N30O70Si106", "method": "A stack is periodic, with two abrupt interfaces on Si(001), and has no native oxide, interlayer, hydrogen or fixed charge. The insulator has just enough extra anions to take the electrons of the faces' cut bonds. The insulator was melted and quenched between the faces by the learned potential PET-MAD, with every mass set to 25 u, under restraints that keep the channel whole, its back bonds free of anions, the anions apart and the film unpolarised. Then r²SCAN relaxed it for up to about eight steps at one k-point, with the channel's inner planes held, and lined up the two sides by the potentials at their atoms. The insulator's edges are medians over 6 cells of the glass alone, which PET-MAD quenched and r²SCAN relaxed. They are from PBE0 with 1/ε∞ of exact exchange, in one snapshot of PET-MAD's zero-point and 300 K vibrations. The channel's edges are HSE06's at r²SCAN's lattice, with the valence edge raised as spin–orbit coupling raises r²SCAN's. The code is our DFT code, but for the channel's lattice and spin–orbit shift and the glass's ε∞, which are VASP's.", "check_against_measurements": {"summary": "This method failed its check, against internal photoemission from one group on 12 channels and photoemission from seven groups on silicon. Between channels, a change in the insulator's conduction edge over the channel's valence edge was 0.68 eV off (root mean square), where 0.5 was allowed and predicting no change gives 0.70. A change of insulator was 0.69 eV off for electrons, against 0.64, and 0.87 for holes, against 0.92. Without silica, both were about twice as far off as predicting no change. Against internal photoemission, the conduction edges of insulators other than silica lay 0.5 eV too low on silicon, on average, and 0.5 eV too high on germanium. Barriers for holes were 0.7 eV too high on average, and Al₂O₃'s and HfO₂'s on silicon 0.9 to 2.3 eV too high. Nine of the alloy channels weren't compared, SiGe among them. The channel's gap, which the barrier for electrons subtracts, is unchecked, as are the density, the permittivity and the bonds.", "properties": {}}, "caveats": ["The potential feels no long-range field, and it sets where the ions near the interface end up, and so the interface's dipole. Melting eight pairs again in r²SCAN moved their mean barriers by up to 0.7 eV, and the standard errors leave that out.", "A stack has a gap if r²SCAN gives it over 0.3 eV at its one k-point. The others are averaged in, and the mean is unsound if they are the majority.", "By our own rule, a cell is partly crystallised if its cations' strongest Bragg peak is over half a perfect crystal's. Glassy ones have 0.15 to 0.4 of it, and some lie between.", "The hybrid's gaps of these glasses can miss those of real films by about 2 eV either way. Silica's is 9.9 eV against a measured 8.9 (Afanas'ev and Stesmans, 2000)."], "this_stack": {"electron_barrier_ev": 2.881, "hole_barrier_ev": 3.866, "r2scan_gap_at_one_k_point_ev": 1.178}, "mean_of_all_stacks": {"electron_barrier_ev": 3.268, "hole_barrier_ev": 3.485, "percent_with_a_gap": 50.0}, "partly_crystallised": false, "strongest_bragg_peak_of_the_cations": 0.144, "mean_atom_of_the_channel_faces": {"bonds_to_insulator_anions": 2.062, "bonds_to_insulator_cations": 0.188, "bonds_along_the_face": 0.0, "share_with_under_four_bonds": 0.0}, "largest_force_left_ev_angstrom": 0.254, "quench_ps": 13.8, "structure_from_learned_potential": {"lattice_angstrom": [[10.88, 0.0, 0.0], [0.0, 10.88, 0.0], [0.0, 0.0, 33.259]], "sites_fractional": [["Si", 0.018, 0.0248, 0.4034], ["Si", 0.2316, 0.2184, 0.4038], ["Si", 0.9823, 0.4791, 0.4082], ["Si", 0.2653, 0.7703, 0.406], ["Si", 0.4704, 0.9739, 0.4077], ["Si", 0.7794, 0.2817, 0.4169], ["Si", 0.5116, 0.5214, 0.4072], ["Si", 0.7155, 0.7188, 0.4126], ["Si", 0.1244, 0.3718, 0.3674], ["Si", 0.3734, 0.1153, 0.3648], ["Si", 0.1226, 0.8755, 0.3661], ["Si", 0.3745, 0.6287, 0.366], ["Si", 0.6309, 0.3757, 0.372], ["Si", 0.8708, 0.138, 0.369], ["Si", 0.6212, 0.868, 0.37], ["Si", 0.8652, 0.6203, 0.3702], ["Si", 0.9987, 0.2513, 0.3261], ["Si", 0.2473, 0.9963, 0.3246], ["Si", 0.9943, 0.7457, 0.3285], ["Si", 0.2486, 0.4996, 0.3273], ["Si", 0.5033, 0.2506, 0.3291], ["Si", 0.7478, 0.0008, 0.3296], ["Si", 0.5011, 0.7507, 0.326], ["Si", 0.7474, 0.4973, 0.3273], ["Si", 0.125, 0.125, 0.2862], ["Si", 0.375, 0.375, 0.2862], ["Si", 0.125, 0.625, 0.2862], ["Si", 0.375, 0.875, 0.2862], ["Si", 0.625, 0.125, 0.2862], ["Si", 0.875, 0.375, 0.2862], ["Si", 0.625, 0.625, 0.2862], ["Si", 0.875, 0.875, 0.2862], ["Si", 0.0, 0.0, 0.2453], ["Si", 0.25, 0.25, 0.2453], ["Si", 0.0, 0.5, 0.2453], ["Si", 0.25, 0.75, 0.2453], ["Si", 0.5, 0.0, 0.2453], ["Si", 0.75, 0.25, 0.2453], ["Si", 0.5, 0.5, 0.2453], ["Si", 0.75, 0.75, 0.2453], ["Si", 0.125, 0.375, 0.2044], ["Si", 0.375, 0.125, 0.2044], ["Si", 0.125, 0.875, 0.2044], ["Si", 0.375, 0.625, 0.2044], ["Si", 0.625, 0.375, 0.2044], ["Si", 0.875, 0.125, 0.2044], ["Si", 0.625, 0.875, 0.2044], ["Si", 0.875, 0.625, 0.2044], ["Si", 0.0, 0.25, 0.1636], ["Si", 0.25, 0.0, 0.1636], ["Si", 0.0, 0.75, 0.1636], ["Si", 0.25, 0.5, 0.1636], ["Si", 0.5, 0.25, 0.1636], ["Si", 0.75, 0.0, 0.1636], ["Si", 0.5, 0.75, 0.1636], ["Si", 0.75, 0.5, 0.1636], ["Si", 0.125, 0.125, 0.1227], ["Si", 0.375, 0.375, 0.1227], ["Si", 0.125, 0.625, 0.1227], ["Si", 0.375, 0.875, 0.1227], ["Si", 0.625, 0.125, 0.1227], ["Si", 0.875, 0.375, 0.1227], ["Si", 0.625, 0.625, 0.1227], ["Si", 0.875, 0.875, 0.1227], ["Si", 0.0008, 0.004, 0.0817], ["Si", 0.251, 0.2523, 0.0803], ["Si", 0.0034, 0.5045, 0.0785], ["Si", 0.2497, 0.7441, 0.0828], ["Si", 0.5023, 0.0018, 0.0825], ["Si", 0.7499, 0.2497, 0.0813], ["Si", 0.5033, 0.4973, 0.0816], ["Si", 0.7547, 0.7464, 0.0815], ["Si", 0.143, 0.3861, 0.0363], ["Si", 0.3724, 0.1189, 0.0402], ["Si", 0.1232, 0.869, 0.0438], ["Si", 0.3779, 0.6211, 0.0419], ["Si", 0.6319, 0.3797, 0.0385], ["Si", 0.8812, 0.1347, 0.0397], ["Si", 0.6356, 0.8833, 0.043], ["Si", 0.8666, 0.6205, 0.037], ["Si", 0.9968, 0.2775, 0.0004], ["Si", 0.2791, 0.9554, 0.0041], ["Si", 0.9708, 0.7791, 0.0009], ["Si", 0.274, 0.5108, 0.9898], ["Si", 0.5009, 0.2459, 0.0042], ["Si", 0.7711, 0.9928, 0.9997], ["Si", 0.4946, 0.7651, 0.0084], ["Si", 0.7748, 0.4355, 0.9857], ["N", 0.8198, 0.2335, 0.6833], ["Si", 0.7744, 0.5279, 0.8997], ["O", 0.8432, 0.0264, 0.5706], ["N", 0.6874, 0.41, 0.7863], ["N", 0.887, 0.3814, 0.4388], ["O", 0.4493, 0.6296, 0.6341], ["Si", 0.405, 0.1775, 0.7628], ["O", 0.5914, 0.5933, 0.5816], ["Si", 0.0716, 0.0885, 0.8561], ["O", 0.7785, 0.6866, 0.6281], ["O", 0.325, 0.2932, 0.7467], ["B", 0.9729, 0.3077, 0.843], ["B", 0.586, 0.4834, 0.7986], ["Si", 0.7696, 0.2779, 0.7956], ["N", 0.4581, 0.2245, 0.8103], ["B", 0.5443, 0.7253, 0.8844], ["B", 0.305, 0.7681, 0.8836], ["B", 0.7076, 0.4508, 0.6687], ["B", 0.5307, 0.0422, 0.7074], ["B", 0.4112, 0.314, 0.5853], ["N", 0.2831, 0.3112, 0.5759], ["O", 0.8196, 0.4719, 0.6511], ["B", 0.8001, 0.801, 0.6134], ["N", 0.1272, 0.0304, 0.8994], ["N", 0.0397, 0.5259, 0.4551], ["O", 0.4226, 0.6827, 0.4969], ["N", 0.5162, 0.3891, 0.5736], ["B", 0.1827, 0.9316, 0.9232], ["O", 0.8114, 0.8577, 0.8372], ["B", 0.1622, 0.7164, 0.9448], ["B", 0.1476, 0.0228, 0.5883], ["O", 0.0971, 0.0384, 0.7581], ["Si", 0.1562, 0.6014, 0.7456], ["B", 0.5019, 0.8196, 0.7029], ["N", 0.1033, 0.0598, 0.6278], ["O", 0.7105, 0.191, 0.8946], ["O", 0.7045, 0.4034, 0.8851], ["B", 0.9245, 0.9101, 0.8359], ["O", 0.2195, 0.6096, 0.9571], ["O", 0.5681, 0.6842, 0.9747], ["N", 0.2616, 0.7431, 0.8442], ["N", 0.6059, 0.6264, 0.4354], ["O", 0.2977, 0.4078, 0.8075], ["O", 0.2624, 0.4962, 0.7418], ["O", 0.39, 0.8602, 0.9907], ["O", 0.0497, 0.2338, 0.8653], ["Si", 0.1821, 0.3742, 0.6111], ["O", 0.5106, 0.1493, 0.7285], ["Si", 0.3105, 0.623, 0.6165], ["O", 0.3182, 0.6329, 0.5679], ["O", 0.1235, 0.6564, 0.7025], ["B", 0.3305, 0.9738, 0.729], ["O", 0.2465, 0.4936, 0.6302], ["O", 0.4673, 0.7128, 0.7205], ["N", 0.2139, 0.8018, 0.9157], ["N", 0.7359, 0.5444, 0.95], ["B", 0.9293, 0.5927, 0.8643], ["O", 0.1358, 0.2815, 0.6457], ["O", 0.871, 0.8863, 0.9858], ["O", 0.6975, 0.2018, 0.4492], ["O", 0.0387, 0.5296, 0.7646], ["O", 0.7947, 0.7821, 0.4486], ["O", 0.9552, 0.9665, 0.4435], ["Si", 0.6662, 0.1943, 0.9416], ["N", 0.597, 0.4601, 0.643], ["N", 0.208, 0.9953, 0.9612], ["N", 0.0846, 0.3917, 0.5697], ["B", 0.2074, 0.921, 0.5484], ["O", 0.0915, 0.1349, 0.6953], ["Si", 0.9299, 0.9138, 0.5552], ["B", 0.0283, 0.5038, 0.8049], ["O", 0.892, 0.5131, 0.5761], ["Si", 0.8762, 0.5726, 0.621], ["B", 0.7497, 0.7622, 0.8545], ["O", 0.0263, 0.3849, 0.8158], ["O", 0.7307, 0.002, 0.4737], ["N", 0.0224, 0.851, 0.6607], ["N", 0.8093, 0.6525, 0.8685], ["O", 0.2584, 0.8327, 0.5261], ["O", 0.1876, 0.6905, 0.4392], ["B", 0.5766, 0.1798, 0.8105], ["Si", 0.5192, 0.5839, 0.4776], ["N", 0.6865, 0.1472, 0.8022], ["O", 0.7446, 0.2985, 0.9643], ["N", 0.3198, 0.0464, 0.7657], ["O", 0.4556, 0.2747, 0.6236], ["B", 0.1959, 0.0529, 0.7834], ["O", 0.9375, 0.4198, 0.5138], ["O", 0.898, 0.8698, 0.511], ["B", 0.4854, 0.6544, 0.7566], ["O", 0.9229, 0.4053, 0.9882], ["Si", 0.3859, 0.3066, 0.9305], ["B", 0.0604, 0.9521, 0.6457], ["B", 0.5398, 0.3702, 0.6173], ["N", 0.1966, 0.7101, 0.7794], ["O", 0.6233, 0.7814, 0.8587], ["N", 0.0247, 0.6046, 0.8342], ["B", 0.6545, 0.0849, 0.4554], ["O", 0.1231, 0.1213, 0.4186], ["B", 0.9524, 0.4392, 0.4738], ["B", 0.6273, 0.6197, 0.9465], ["O", 0.2266, 0.9633, 0.7059], ["O", 0.0412, 0.1979, 0.9608], ["O", 0.5862, 0.5168, 0.515], ["N", 0.4499, 0.9379, 0.7131], ["N", 0.5677, 0.5545, 0.7617], ["B", 0.1379, 0.608, 0.4661], ["N", 0.3082, 0.2684, 0.4445], ["O", 0.1804, 0.0789, 0.8224], ["O", 0.4426, 0.4838, 0.4505], ["B", 0.6518, 0.9205, 0.6609], ["Si", 0.2977, 0.6887, 0.5234], ["B", 0.6613, 0.4642, 0.7468], ["B", 0.7988, 0.3073, 0.7173], ["B", 0.1332, 0.0421, 0.7188], ["B", 0.2936, 0.4001, 0.7657], ["O", 0.0482, 0.7437, 0.9602], ["B", 0.774, 0.1844, 0.6524], ["O", 0.0325, 0.8494, 0.8284], ["O", 0.5914, 0.6261, 0.9065], ["O", 0.4283, 0.7631, 0.8923], ["N", 0.7367, 0.9144, 0.6262], ["O", 0.5976, 0.8164, 0.6753], ["O", 0.9387, 0.0322, 0.843], ["N", 0.843, 0.2903, 0.8413], ["B", 0.9714, 0.4441, 0.5532], ["N", 0.5123, 0.2314, 0.9515], ["N", 0.0802, 0.9531, 0.5584], ["Si", 0.4127, 0.3599, 0.8352], ["O", 0.3647, 0.4236, 0.9613], ["Si", 0.0938, 0.714, 0.6592], ["O", 0.3966, 0.3389, 0.8829], ["O", 0.2628, 0.2265, 0.9342], ["Si", 0.1548, 0.1277, 0.9396], ["O", 0.5136, 0.4693, 0.8316], ["O", 0.4251, 0.6951, 0.7913], ["Si", 0.1149, 0.7285, 0.8236], ["B", 0.1867, 0.338, 0.5478], ["O", 0.739, 0.1409, 0.6176], ["B", 0.309, 0.7162, 0.8037], ["O", 0.267, 0.0066, 0.5739], ["O", 0.7001, 0.0609, 0.9617], ["O", 0.539, 0.0484, 0.4445], ["O", 0.6259, 0.031, 0.6799], ["Si", 0.8431, 0.9076, 0.4682], ["B", 0.755, 0.2921, 0.8742], ["B", 0.2499, 0.29, 0.4768], ["N", 0.7144, 0.4155, 0.7112], ["O", 0.2245, 0.7297, 0.6347], ["O", 0.1866, 0.606, 0.5044], ["O", 0.3659, 0.8728, 0.4237], ["B", 0.5516, 0.569, 0.6206], ["O", 0.8481, 0.2743, 0.7539], ["O", 0.89, 0.8024, 0.5845], ["B", 0.5638, 0.4999, 0.5551], ["B", 0.1139, 0.1633, 0.656], ["B", 0.7715, 0.0244, 0.6043], ["O", 0.1817, 0.3127, 0.5077], ["O", 0.9253, 0.4969, 0.8918], ["O", 0.0119, 0.6128, 0.6352]]}, "structure_after_r2scan": {"lattice_angstrom": [[10.88, 0.0, 0.0], [0.0, 10.88, 0.0], [0.0, 0.0, 33.259]], "sites_fractional": [["Si", 0.0182, 0.0219, 0.4034], ["Si", 0.2281, 0.2165, 0.4058], ["Si", 0.9804, 0.482, 0.4077], ["Si", 0.2648, 0.772, 0.4052], ["Si", 0.469, 0.974, 0.4075], ["Si", 0.7782, 0.2828, 0.4166], ["Si", 0.5075, 0.5218, 0.407], ["Si", 0.7122, 0.7181, 0.4129], ["Si", 0.1242, 0.3719, 0.3688], ["Si", 0.3713, 0.1174, 0.3657], ["Si", 0.1225, 0.8762, 0.3653], ["Si", 0.3725, 0.6285, 0.3658], ["Si", 0.6296, 0.3773, 0.3723], ["Si", 0.871, 0.1374, 0.3698], ["Si", 0.6206, 0.8687, 0.3704], ["Si", 0.8621, 0.6207, 0.3701], ["Si", 0.9991, 0.2513, 0.3266], ["Si", 0.2481, 0.9974, 0.3245], ["Si", 0.9936, 0.7455, 0.3281], ["Si", 0.2473, 0.4983, 0.3272], ["Si", 0.5026, 0.2502, 0.3291], ["Si", 0.7479, 0.0008, 0.3296], ["Si", 0.5009, 0.7505, 0.326], ["Si", 0.7466, 0.497, 0.3269], ["Si", 0.125, 0.125, 0.2862], ["Si", 0.375, 0.375, 0.2862], ["Si", 0.125, 0.625, 0.2862], ["Si", 0.375, 0.875, 0.2862], ["Si", 0.625, 0.125, 0.2862], ["Si", 0.875, 0.375, 0.2862], ["Si", 0.625, 0.625, 0.2862], ["Si", 0.875, 0.875, 0.2862], ["Si", 0.0, 0.0, 0.2453], ["Si", 0.25, 0.25, 0.2453], ["Si", 0.0, 0.5, 0.2453], ["Si", 0.25, 0.75, 0.2453], ["Si", 0.5, 0.0, 0.2453], ["Si", 0.75, 0.25, 0.2453], ["Si", 0.5, 0.5, 0.2453], ["Si", 0.75, 0.75, 0.2453], ["Si", 0.125, 0.375, 0.2044], ["Si", 0.375, 0.125, 0.2044], ["Si", 0.125, 0.875, 0.2044], ["Si", 0.375, 0.625, 0.2044], ["Si", 0.625, 0.375, 0.2044], ["Si", 0.875, 0.125, 0.2044], ["Si", 0.625, 0.875, 0.2044], ["Si", 0.875, 0.625, 0.2044], ["Si", 0.0, 0.25, 0.1636], ["Si", 0.25, 0.0, 0.1636], ["Si", 0.0, 0.75, 0.1636], ["Si", 0.25, 0.5, 0.1636], ["Si", 0.5, 0.25, 0.1636], ["Si", 0.75, 0.0, 0.1636], ["Si", 0.5, 0.75, 0.1636], ["Si", 0.75, 0.5, 0.1636], ["Si", 0.125, 0.125, 0.1227], ["Si", 0.375, 0.375, 0.1227], ["Si", 0.125, 0.625, 0.1227], ["Si", 0.375, 0.875, 0.1227], ["Si", 0.625, 0.125, 0.1227], ["Si", 0.875, 0.375, 0.1227], ["Si", 0.625, 0.625, 0.1227], ["Si", 0.875, 0.875, 0.1227], ["Si", 0.0006, 0.0042, 0.0823], ["Si", 0.2503, 0.2514, 0.0809], ["Si", 0.0, 0.5053, 0.0795], ["Si", 0.2489, 0.7443, 0.0834], ["Si", 0.5015, 0.0044, 0.0814], ["Si", 0.747, 0.2493, 0.0809], ["Si", 0.503, 0.4978, 0.0824], ["Si", 0.7544, 0.7447, 0.0818], ["Si", 0.1345, 0.3818, 0.0384], ["Si", 0.3694, 0.1237, 0.0387], ["Si", 0.1222, 0.8688, 0.0447], ["Si", 0.3773, 0.6206, 0.0429], ["Si", 0.6252, 0.3796, 0.0387], ["Si", 0.8791, 0.1314, 0.04], ["Si", 0.6342, 0.8796, 0.0435], ["Si", 0.8629, 0.6158, 0.0366], ["Si", 0.9921, 0.274, 0.0002], ["Si", 0.2766, 0.9548, 0.005], ["Si", 0.9727, 0.7735, 0.0034], ["Si", 0.2682, 0.5013, 0.9951], ["Si", 0.4759, 0.2736, 0.0003], ["Si", 0.7732, 0.985, 0.0011], ["Si", 0.4926, 0.764, 0.0083], ["Si", 0.7709, 0.4364, 0.9891], ["N", 0.8113, 0.23, 0.6822], ["Si", 0.7633, 0.5139, 0.9009], ["O", 0.8383, 0.0195, 0.573], ["N", 0.6744, 0.4011, 0.7865], ["N", 0.8851, 0.3847, 0.4385], ["O", 0.4404, 0.6312, 0.6332], ["Si", 0.3978, 0.173, 0.7644], ["O", 0.5872, 0.5987, 0.5819], ["Si", 0.0617, 0.0723, 0.8565], ["O", 0.7717, 0.6808, 0.6306], ["O", 0.3219, 0.2904, 0.7475], ["B", 0.9646, 0.2921, 0.8418], ["B", 0.5748, 0.4764, 0.7988], ["Si", 0.7563, 0.2693, 0.7962], ["N", 0.4448, 0.2199, 0.8128], ["B", 0.5359, 0.7118, 0.8848], ["B", 0.2981, 0.7537, 0.8856], ["B", 0.6984, 0.4476, 0.6695], ["B", 0.5254, 0.0367, 0.7094], ["B", 0.4076, 0.317, 0.5859], ["N", 0.2801, 0.3125, 0.5762], ["O", 0.8118, 0.4671, 0.6527], ["B", 0.7907, 0.794, 0.6147], ["N", 0.1149, 0.0156, 0.9003], ["N", 0.0337, 0.5343, 0.4546], ["O", 0.4074, 0.6799, 0.4968], ["N", 0.5074, 0.3976, 0.5745], ["B", 0.174, 0.9181, 0.9247], ["O", 0.8029, 0.841, 0.8367], ["B", 0.1645, 0.6991, 0.9473], ["B", 0.131, 0.0232, 0.59], ["O", 0.0886, 0.0337, 0.7585], ["Si", 0.1454, 0.5945, 0.7465], ["B", 0.4932, 0.8154, 0.7042], ["N", 0.0827, 0.0585, 0.629], ["O", 0.716, 0.1803, 0.8977], ["O", 0.6939, 0.3898, 0.8854], ["B", 0.9159, 0.8933, 0.838], ["O", 0.2269, 0.5887, 0.9569], ["O", 0.5626, 0.6871, 0.9729], ["N", 0.2521, 0.7223, 0.847], ["N", 0.5979, 0.629, 0.4354], ["O", 0.2875, 0.4049, 0.808], ["O", 0.2547, 0.4925, 0.7422], ["O", 0.3876, 0.8599, 0.9915], ["O", 0.0396, 0.218, 0.8647], ["Si", 0.1747, 0.3717, 0.6105], ["O", 0.5062, 0.1431, 0.7312], ["Si", 0.3008, 0.6204, 0.6167], ["O", 0.3034, 0.6303, 0.5679], ["O", 0.1152, 0.6558, 0.7043], ["B", 0.3222, 0.9716, 0.729], ["O", 0.2409, 0.4895, 0.6309], ["O", 0.4553, 0.7098, 0.722], ["N", 0.2091, 0.788, 0.9182], ["N", 0.7253, 0.5364, 0.9508], ["B", 0.9189, 0.5742, 0.8652], ["O", 0.1224, 0.2792, 0.6442], ["O", 0.8749, 0.8808, 0.986], ["O", 0.6942, 0.2052, 0.449], ["O", 0.0289, 0.5187, 0.7645], ["O", 0.7932, 0.7772, 0.4493], ["O", 0.9593, 0.9551, 0.4428], ["Si", 0.6667, 0.1878, 0.9441], ["N", 0.5897, 0.4642, 0.6434], ["N", 0.2011, 0.9856, 0.9617], ["N", 0.0873, 0.402, 0.5675], ["B", 0.2026, 0.9265, 0.5512], ["O", 0.0854, 0.1362, 0.6962], ["Si", 0.9217, 0.9054, 0.5564], ["B", 0.0191, 0.4873, 0.8044], ["O", 0.887, 0.5075, 0.5778], ["Si", 0.8693, 0.5668, 0.6225], ["B", 0.7412, 0.7462, 0.8547], ["O", 0.0189, 0.3669, 0.8138], ["O", 0.7333, 0.0025, 0.4698], ["N", 0.0104, 0.8463, 0.6618], ["N", 0.7997, 0.6366, 0.8689], ["O", 0.2684, 0.8438, 0.5311], ["O", 0.1847, 0.695, 0.4383], ["B", 0.5629, 0.1741, 0.8146], ["Si", 0.5093, 0.5865, 0.4774], ["N", 0.6724, 0.1409, 0.8062], ["O", 0.7372, 0.2937, 0.9681], ["N", 0.3107, 0.0434, 0.7658], ["O", 0.4553, 0.2731, 0.6233], ["B", 0.1874, 0.0453, 0.7839], ["O", 0.9343, 0.4272, 0.5136], ["O", 0.8913, 0.8718, 0.5113], ["B", 0.4735, 0.6476, 0.7574], ["O", 0.9193, 0.4003, 0.9871], ["Si", 0.3818, 0.2881, 0.9291], ["B", 0.0433, 0.9493, 0.647], ["B", 0.533, 0.3743, 0.618], ["N", 0.184, 0.6991, 0.7821], ["O", 0.6156, 0.7675, 0.8592], ["N", 0.0132, 0.5851, 0.8346], ["B", 0.6542, 0.0864, 0.4538], ["O", 0.1211, 0.1183, 0.42], ["B", 0.9483, 0.4457, 0.4735], ["B", 0.6193, 0.6132, 0.9466], ["O", 0.2183, 0.9622, 0.7058], ["O", 0.0389, 0.1941, 0.9608], ["O", 0.5773, 0.5225, 0.5152], ["N", 0.4416, 0.9344, 0.7137], ["N", 0.556, 0.5472, 0.7618], ["B", 0.1263, 0.6221, 0.466], ["N", 0.3013, 0.2615, 0.4473], ["O", 0.1727, 0.0618, 0.8235], ["O", 0.436, 0.4838, 0.45], ["B", 0.6468, 0.9142, 0.6631], ["Si", 0.2861, 0.6966, 0.5246], ["B", 0.6485, 0.4556, 0.747], ["B", 0.7854, 0.2982, 0.7171], ["B", 0.1255, 0.041, 0.7192], ["B", 0.2866, 0.3967, 0.766], ["O", 0.0534, 0.7213, 0.9652], ["B", 0.761, 0.1799, 0.6521], ["O", 0.0251, 0.8305, 0.837], ["O", 0.5797, 0.6111, 0.9065], ["O", 0.4218, 0.7544, 0.8929], ["N", 0.7298, 0.9079, 0.6281], ["O", 0.5917, 0.8105, 0.6777], ["O", 0.9297, 0.0171, 0.8416], ["N", 0.8344, 0.2823, 0.8411], ["B", 0.9699, 0.4492, 0.5529], ["N", 0.5101, 0.2247, 0.9502], ["N", 0.0723, 0.9409, 0.5617], ["Si", 0.4015, 0.3583, 0.8361], ["O", 0.3672, 0.3852, 0.9722], ["Si", 0.0847, 0.7108, 0.6606], ["O", 0.3839, 0.3453, 0.8845], ["O", 0.2577, 0.2114, 0.931], ["Si", 0.1465, 0.1156, 0.9396], ["O", 0.5038, 0.4651, 0.8322], ["O", 0.4134, 0.6853, 0.7925], ["Si", 0.1045, 0.7103, 0.8272], ["B", 0.1996, 0.3661, 0.5466], ["O", 0.7244, 0.1333, 0.6179], ["B", 0.2976, 0.7026, 0.8057], ["O", 0.2504, 0.0234, 0.5752], ["O", 0.698, 0.0537, 0.9641], ["O", 0.5372, 0.0503, 0.4441], ["O", 0.6221, 0.0245, 0.6826], ["Si", 0.843, 0.9045, 0.4672], ["B", 0.7506, 0.2803, 0.8753], ["B", 0.2702, 0.327, 0.4772], ["N", 0.7018, 0.4068, 0.7115], ["O", 0.2148, 0.7261, 0.6358], ["O", 0.1621, 0.6367, 0.5056], ["O", 0.365, 0.8731, 0.424], ["B", 0.5461, 0.574, 0.6207], ["O", 0.8305, 0.2599, 0.7538], ["O", 0.8752, 0.7929, 0.5841], ["B", 0.5561, 0.5068, 0.5554], ["B", 0.0998, 0.1624, 0.6563], ["B", 0.7639, 0.0173, 0.6058], ["O", 0.2298, 0.3909, 0.5074], ["O", 0.9147, 0.4814, 0.8937], ["O", 0.0042, 0.6078, 0.6371]]}, "definitions": "The barrier for holes is the channel's valence edge less the insulator's, and that for electrons is the insulator's conduction edge less the channel's. By our own rule, the glass's valence edge passes over one filled level for every 20 anions, which in oxides usually puts it 0.2 to 0.7 eV under the highest, and with nitrogen can put it further. Its conduction edge passes over up to as many empty levels that are spread over fewer than ten atoms.", "run_times": ["r²SCAN and HSE06 on the channel's crystal in our DFT code (8 atoms): 26 s on 16 vCPUs (Intel Xeon).", "melt, quench and vibrations of the glass with PET-MAD, 6 runs (129 atoms): 1,791 to 3,150 s each on 4 vCPUs (AMD EPYC, Intel Xeon).", "r²SCAN relaxation of the glass in our DFT code, 6 runs (129 atoms): 196 to 467 s each on 16 vCPUs (AMD EPYC, Intel Xeon).", "levels of the glass in our DFT code, once with HSE06 and twice with dielectric-dependent PBE0, 6 runs (129 atoms): 219 to 425 s each on 16 vCPUs (AMD EPYC, Intel Xeon).", "melt and quench of the insulator on the channel with PET-MAD, 10 runs (248 atoms): 648 to 3,205 s each on 16 vCPUs (AMD EPYC, Intel Xeon).", "r²SCAN relaxation of the stack in our DFT code, 10 runs (248 atoms): 106 to 314 s each on 16 vCPUs (AMD EPYC, Intel Xeon)."]}